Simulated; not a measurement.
{"formula": "K4MnAs2S8", "space_group": "P2/c", "property": "altermagnetism and spin splitting", "method": {"name": "r²SCAN+rVV10", "program": "dft", "known_error": "Its classing of a given order agreed with a second analysis for all 137 antiferromagnets in our tests, so it is as sure as the calculated order and structure."}, "notes": ["The remaining notes are on the crystal's structure and ground state.", "Without a U, the gap in r²SCAN+rVV10 of a compound with moments on an open d shell can be several times too narrow.", "r²SCAN+rVV10 can choose the wrong magnetic order, or give one to a crystal that really has none."], "values": {"is_altermagnet": false, "largest_spin_moment_within_a_sphere_μB": 4.36, "best_other_order_less_best_altermagnet_meV_per_magnetic_atom": -4.9}, "structure": {"cell": {"a": 9.111, "b": 8.532, "c": 21.492, "beta": 110.01}, "sites": [["K", "2e", 0, 0.0914, 0.25], ["K", "2e", 0, 0.6207, 0.25], ["K", "4g", 0.2689, 0.3826, 0.985], ["K", "4g", 0.2954, 0.396, 0.1639], ["K", "4g", 0.4727, 0.1143, 0.8664], ["Mn", "4g", 0.1265, 0.1296, 0.4582], ["As", "4g", 0.1187, 0.1641, 0.6145], ["As", "4g", 0.3261, 0.3114, 0.3757], ["S", "4g", 0.0808, 0.3504, 0.3672], ["S", "4g", 0.1001, 0.3384, 0.5387], ["S", "4g", 0.1121, 0.1106, 0.882], ["S", "4g", 0.1786, 0.0503, 0.0709], ["S", "4g", 0.2805, 0.2342, 0.7082], ["S", "4g", 0.3512, 0.1965, 0.2912], ["S", "4g", 0.4104, 0.1588, 0.4626], ["S", "4g", 0.4534, 0.4723, 0.8924]], "relaxed_in": "r²SCAN+rVV10", "starting_structure": "a measured one from the Crystallography Open Database"}, "ground_state": {"method": "r²SCAN+rVV10", "program": "dft", "energy_above_hull_meV_per_atom": 13, "magnetic_order": "antiferromagnetic"}, "notes_on_the_results": {"notes": ["In the calculated order, spins are opposed in all of the Mn–Mn pairs at 4.03 Å. The real crystal's pattern can be another.", "It isn't an altermagnet, since a translation takes one spin's atoms to the other's, which makes the two spins' bands the same at every k-point. Of the orders that were searched, the best altermagnet lies 4.9 meV per Mn higher. That compares the best order of each sort on the structure and k-points of the search's rougher runs, and so leaves out what each gains by relaxing."]}}